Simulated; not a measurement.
{"formula": "AgAuP3", "space_group": "C2/m", "property": "band gap", "method": {"name": "HSE06, without phonons or spin–orbit coupling, but for the values that name the coupling", "program": "dft", "known_error": "In our tests on 80 compounds of Cu or Ag, HSE06 missed the measured gap by 0.35 eV on average, and was usually too narrow."}, "notes": ["The change that spin–orbit coupling makes to the gap is from HSE06 made self-consistent with it.", "Coordinates of k are in the reciprocal axes of the conventional cell."], "values": {"band_gap_eV": 0.59, "gap_type": "indirect", "valence_top_at": "Γ", "conduction_bottom_at": "zone-boundary point k = (0, 0, 0.5)", "least_direct_gap_eV": 1.44, "least_direct_gap_at": "zone-boundary point k = (0, 0, 0.5)", "band_gap_with_spin_orbit_eV": 0.55, "least_direct_gap_with_spin_orbit_eV": 1.37}, "structure": {"cell": {"a": 5.829, "b": 14.81, "c": 4.727, "beta": 106.85}, "sites": [["Ag", "4e", 0.25, 0.25, 0], ["Au", "4h", 0, 0.1096, 0.5], ["P", "4i", 0.3171, 0, 0.0335], ["P", "8j", 0.1671, 0.3802, 0.681]], "relaxed_in": "r²SCAN", "starting_structure": "a calculated one, made by putting other elements into a structure from the Materials Project or the Crystallography Open Database and relaxing it with the learned potential PET-OMat"}, "ground_state": {"method": "r²SCAN", "program": "dft", "energy_above_hull_meV_per_atom": 7, "band_gap_eV": 0.22, "band_gap_with_spin_orbit_eV": 0.19, "magnetic_order": "none"}, "notes_on_the_results": {"notes": ["The remaining notes are on the crystal's structure and ground state.", "The crystal lies 7 meV per atom above another structure of this formula, one from our own calculations in space group C2/m too but with its atoms arranged differently."]}, "run_times": {"this_property": ["HSE06 single point with band energies (10 atoms, 90 k-points, bands at 5 k-points): 32 s on 16 vCPUs (AMD EPYC).", "HSE06 single point (10 atoms, 24 k-points): 11 s on 16 vCPUs (AMD EPYC).", "HSE06+SOC single point (10 atoms, 24 k-points): 60 s on 16 vCPUs (AMD EPYC).", "Together these used 27 vCPU-minutes."]}}